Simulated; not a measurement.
{"formula": "C12H8CaN2O6", "space_group": "P2_1/c", "property": "band gap under pressure", "method": {"name": "r²SCAN+rVV10, from cells of slightly less and more volume with the shape and atoms relaxed, at 0 K", "program": "dft", "known_error": "In our tests of r²SCAN on nine mostly stiff crystals without moments, the gap's dE/d ln V was on average 1.0 eV from the measured one and its dE/dP 7 meV per GPa, though a soft crystal's error per GPa can be many times that."}, "notes": ["The remaining notes are on the crystal's structure and ground state.", "The gap in r²SCAN+rVV10 is typically 20 to 30% too narrow, by our tests."], "caution": "Some of these results are doubtful; see the notes after them.", "values": {"gap_slope_with_pressure_meV_per_GPa": -36.7, "gap_slope_with_log_volume_eV": 0.82, "least_direct_gap_slope_with_log_volume_eV": 0.82, "hydrostatic_bulk_modulus_GPa": 22.4}, "structure": {"cell": {"a": 6.859, "b": 10.884, "c": 7.878, "beta": 106.37}, "sites": [["Ca", "2a", 0, 0, 0], ["C", "4e", 0.0829, 0.2341, 0.3022], ["C", "4e", 0.2271, 0.0524, 0.4931], ["C", "4e", 0.2455, 0.1747, 0.4484], ["C", "4e", 0.3635, 0.0018, 0.6386], ["C", "4e", 0.4134, 0.2403, 0.5479], ["C", "4e", 0.4463, 0.6845, 0.8135], ["O", "4e", 0.0239, 0.6651, 0.3159], ["O", "4e", 0.0611, 0.1515, 0.8113], ["O", "4e", 0.3467, 0.5176, 0.6301], ["N", "4e", 0.475, 0.5676, 0.766], ["H", "4e", 0.1048, -0.0046, 0.4154], ["H", "4e", 0.3065, 0.7258, 0.7358], ["H", "4e", 0.3534, 0.59, 0.1865], ["H", "4e", 0.4356, 0.1642, 0.0196]], "relaxed_in": "r²SCAN+rVV10", "starting_structure": "a measured one from the Crystallography Open Database"}, "ground_state": {"method": "r²SCAN+rVV10", "program": "dft", "energy_above_hull_meV_per_atom": 327, "band_gap_eV": 3.02, "magnetic_order": "none"}, "notes_on_the_results": {"notes": ["With 2% less and more volume (steps of 0.02 in ln V), and the shape and atoms relaxed, the pressure changes by +0.49 and −0.41 GPa, which is a bulk modulus of 22.4 GPa. Each 1% of volume changes a by 0.72%, b by 0.02% and c by 0.43%, and the angles too.", "The r²SCAN+rVV10 gap changes by −17 meV when squeezed and by +16 meV when stretched, so dE/d ln V is 0.82 eV and dE/dP is −36.7 meV per GPa.", "The gap stays direct, so the least direct gap has nearly the same slope.", "A slope of under 1 eV in the volume is within the method's error, so even its sign is unsure."]}, "run_times": {"this_property": ["r²SCAN+rVV10 relaxation in a fixed cell, 9 runs (58 atoms, 90 k-points): from 31 s (3 steps) to 63 s (8 steps) on 16 vCPUs (AMD EPYC), summing to 7.2 min.", "r²SCAN+rVV10 single point with band energies, 3 runs (58 atoms, 20 k-points, bands at 28 k-points): 9 to 19 s each on 16 vCPUs (AMD EPYC), summing to 45 s.", "Together these used 2.1 vCPU-hours."]}}